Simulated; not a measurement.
{"formula": "Li2SrUCl8", "space_group": "Cmmm", "property": "magnetic ground state among collinear orders", "method": {"name": "r²SCAN+U (U = 1 eV on uranium)", "program": "dft", "known_error": "On oxides and halides of Ce and uranium we have tested it on only two measured magnets, which are too few to give its error."}, "notes": ["The moments are spins alone, and a site's is that within a sphere whose radius is about 0.4 of its atom's shortest bond.", "A label such as Cl2 counts that element's sites, in the structure's order.", "The values with spin–orbit coupling rest on a further run, with no atom moved and the spins started along c. All the others leave it out. A small change in an actinide's spin doesn't show that the coupling matters little.", "The moments on uranium are the spins alone, without the orbital moment, which opposes the spin and is usually as large or larger. The real moments on uranium, and their order, may be quite different, or they may vanish.", "In our tests on UO₂, CeO₂ and CeF₃, the gap in r²SCAN+U was about 1 to 3 eV too narrow (against the measured gaps in Chen and Kaltsoyannis, J. Phys. Chem. C 126, 11426, 2022; Lukens et al., Chemical Science, 2023; and Itoh et al., Journal of Luminescence, 2009).", "With spin–orbit coupling a gap in r²SCAN+U is usually too narrow, so it needn't be nearer the real one than the gap without."], "caution": "Some of these results are doubtful; see the notes after them.", "values": {"magnetic_order": "ferromagnetic", "kind_of_order_is_decided_in_this_method": false, "net_moment_μB_per_formula_unit": 2.0, "magnetisation_T": 0.07, "site_moments_μB": {"U": 1.87, "Cl2": -0.04}, "with_spin_orbit": {"sizes_of_spin_moments_μB": {"U": 1.76}, "net_spin_moment_μB_per_formula_unit": 1.89}, "without_it_on_the_same_k_points": {"sizes_of_spin_moments_μB": {"U": 1.87}, "net_spin_moment_μB_per_formula_unit": 2.0}, "list_of_orders": [{"order": "spins opposed in half of the U–U pairs at 6.17 Å and all at 8.76 Å", "energy_meV_per_magnetic_atom": -0.1}, {"order": "spins opposed in all of the U–U pairs at 6.17 Å and none at 8.76 Å", "energy_meV_per_magnetic_atom": 0.0}, {"order": "spins opposed in half of the U–U pairs at 6.17 Å and none at 8.76 Å", "energy_meV_per_magnetic_atom": 0.0}, {"order": "spins opposed in all of the U–U pairs at 6.17 Å and all at 8.76 Å", "energy_meV_per_magnetic_atom": 0.0}, {"order": "parallel spins", "energy_meV_per_magnetic_atom": 0}]}, "structure": {"cell": {"a": 8.372, "b": 9.06, "c": 8.757}, "sites": [["Li", "4k", 0, 0, 0.1881], ["Sr", "2b", 0.5, 0, 0], ["U", "2c", 0.5, 0, 0.5], ["Cl", "4i", 0, 0.1879, 0], ["Cl", "4j", 0, 0.2178, 0.5], ["Cl", "8o", 0.2877, 0, 0.2688]], "relaxed_in": "r²SCAN+U (U = 1 eV on uranium)", "starting_structure": "a calculated one from the Alexandria database"}, "ground_state": {"method": "r²SCAN+U", "program": "dft", "energy_above_hull_meV_per_atom": 52}, "notes_on_the_results": {"notes": ["By their coarse meshes of k-points, the list's energies can be several meV off.", "The lowest orders that were compared lie within 1 meV per magnetic atom of each other, so in this method the crystal would order only below about 10 K, if at all, unless other pairs of spins couple more strongly.", "The magnetic order is undecided, since the lowest states are too close to rank with confidence. One of them has opposed spins and no net moment, and the values are for another.", "No state is clearly lower than this one, of those found from seven collinear starts. The list's distances and energies, per U, are from rougher runs with fewer k-points, on the structure relaxed from parallel spins. With the full k-points, and relaxed only where that promised a gain, the best other state lies 0.1 meV per U lower. That is so slight that parallel spins are shown by convention. The list leaves out further states, from 0.0 up.", "An order of the f orbitals strains the crystal by up to 0.4% and shifts atoms by up to 0.01 Å, which is averaged out in the structure that is given.", "The electrons with a U may settle in several states, and this is the lowest that a search found in this cell. The orbitals with a U have less symmetry than the starting structure, and the atoms were free to follow. A run that starts from free atoms' orbitals, with high parallel spins, ends instead in another insulating state. That lies 7 meV per atom above the lowest state that a search of the orbitals finds, with both on a starting guess that a learned potential had relaxed and DFT hadn't."]}}